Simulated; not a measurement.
{"material": "amorphous SiO₂/largely crystalline HfO₂ with an oxide layer of 75% Ta and 25% Sn", "family": "dipole layers between amorphous silica and largely crystalline hafnia", "design": {"dopant": "Ta", "codopant": "Sn", "share": 25}, "added_cations_1e14_per_cm2": {"Sn": 1.81, "Ta": 5.44}, "method": "Learned potentials made this structure. NEP89 quenched the two films, and PET-MAD relaxed them, and then, with every mass set to 25 u, melted the middle of the stack at 5000 K, held it at 3200 K for 4.5 ps, cooled it to 1400 K in 9 ps and then to 100 K, and relaxed it. r²SCAN at 500 eV (PAW, Γ point, dipole correction) then relaxed it for up to 12 steps, towards 0.12 eV/Å. Atoms tagged 0 stayed where the potentials put them, and those tagged 2 moved as one body. The undoped stacks' and crystalline oxides' values were calculated beforehand in the DFT code, with the same PAW files. A threshold shift is the vacuum step of a blank, which is the same stack with a layer of HfO₂, less this stack's.", "check_against_measurements": "This method missed its check: for six elements, differences between mean shifts were 0.32 V off, where 0.25 was allowed and predicting no change gives 0.44. That supports a large change's direction, and not its size. The other quantities are unchecked. No measured shift was compared for Sn.", "limits": "There is no silicon channel, gate metal or fixed charge, and the layer was put at the interface by hand. The potentials have no explicit long-range electrostatics. PET-MAD's energies favour large dipoles more than r²SCAN's do, so it probably exaggerates differences between layers. The slab's free faces can set its gap. The melt's height is fixed by an assumed volume for each oxide, which the added thickness mostly repeats.", "note": "This is one small glass. Its step scatters from glass to glass by 0.6 to 1.2 V, depending on the layer, so only the mean of many is a prediction. A state's shares are as the DFT code divides it among the atoms, and another division would give other shares.", "zero_of_the_shifts": "The blank only adds HfO₂ to HfO₂, which should shift nothing, yet its vacuum step lies 0.26 ± 0.05 V from that of the stack with no layer, for an unknown cause. So the zero of these shifts is unsure by about that much, and those from the blank were mostly more negative than the measured ones. This layer's mean shift is negative from the blank and positive from the stack with no layer, so the calculation doesn't show which way it moves a threshold.", "threshold_shift_of_all_cells_V": {"mean": -0.155, "standard_error": 0.073, "cells": 118, "mean_from_the_stack_with_no_layer": 0.145}, "r2SCAN": {"vacuum_step_hafnia_less_silica_eV": -1.175, "slab_gap_eV": 3.447, "highest_filled_state_shares": {"Si": 0.0, "O": 0.95, "Hf": 0.02, "Ta": 0.03, "Sn": 0.0}, "lowest_empty_state_shares": {"Si": 0.01, "O": 0.53, "Hf": 0.06, "Ta": 0.13, "Sn": 0.27}, "threshold_shift_V": -0.353, "largest_force_left_eV_per_angstrom": 0.1, "dopants": {"Sn": {"effective_coordination_number": 4.91, "oxygen_bond_angstrom": 2.022, "share_of_its_oxygens_on_Si": 0.11, "share_of_its_oxygens_on_Hf": 0.56}, "Ta": {"effective_coordination_number": 4.73, "oxygen_bond_angstrom": 1.917, "share_of_its_oxygens_on_Si": 0.13, "share_of_its_oxygens_on_Hf": 0.43}}, "Si_O_Si_bridges": 46, "oxygens_on_one_Si": 4, "O_O_bonds": 0}, "structure_from_the_learned_potentials": {"cell_angstrom": [10.5, 10.5, 30.0], "elements": "Si O O O O O O O O O Si O Si O O Si Si Si O O O O Si O O O O O Si O O Si O O O Si Si O O O O O O O O Si O Si O O Si Si Si O Si Si Si Si O O Si O O Si O O O Si O O Si O O O Hf Hf Hf O O Hf Hf O O O O Hf O O O Hf O O Hf O O O Hf O O Hf Hf Hf O Hf O O O O Hf O Hf O O O Hf Hf O O O O Hf O Hf O Hf O O O O Hf O O O O O O O Hf O O O O Hf Hf O Ta O O Ta Ta Ta O O O Ta O O O O Ta O O O O O O Sn O Sn O O", "tags": "101111111000101100001001001001001111110001001000101111111000110011000111211211111111222211121212121221211221222221112122212122121222112111211222111111111111111111111111111", "positions_angstrom": [[6.886, 4.484, 11.692], [1.604, 3.578, 8.771], [8.946, 1.779, 9.572], [1.823, 2.933, 11.171], [7.852, 5.697, 12.078], [8.237, 9.853, 10.129], [6.664, 0.408, 12.132], [6.017, 4.68, 10.323], [5.745, 9.118, 10.463], [5.848, 6.997, 9.134], [1.526, 3.075, 7.238], [8.261, 9.441, 5.506], [9.162, 2.634, 10.902], [1.726, 1.472, 7.172], [9.948, 7.147, 12.181], [0.733, 8.137, 12.192], [8.939, 3.014, 6.153], [4.393, 4.19, 7.18], [9.164, 0.213, 7.63], [5.529, 4.785, 6.121], [4.327, 0.603, 11.074], [5.599, 0.946, 6.335], [9.341, 0.075, 6.012], [2.383, 0.138, 15.513], [7.541, 5.536, 7.691], [2.897, 3.779, 6.574], [4.604, 2.287, 13.026], [0.413, 10.182, 5.75], [8.28, 0.438, 8.95], [2.068, 7.217, 12.448], [4.138, 5.215, 8.412], [7.196, 8.347, 6.139], [10.003, 3.954, 10.446], [7.627, 8.333, 12.082], [1.342, 0.621, 10.005], [1.218, 1.468, 11.383], [1.594, 9.554, 9.632], [0.9, 5.054, 16.995], [1.435, 9.415, 7.99], [3.192, 10.084, 6.102], [8.231, 4.339, 5.449], [10.135, 1.692, 11.834], [5.116, 2.912, 7.876], [6.744, 0.899, 8.665], [8.401, 6.927, 9.893], [7.1, 5.345, 6.131], [7.702, 2.66, 7.176], [7.386, 6.855, 8.635], [3.068, 9.064, 10.088], [7.171, 6.848, 5.451], [1.108, 4.024, 10.221], [4.97, 5.774, 9.688], [5.083, 0.79, 12.537], [7.776, 3.128, 11.583], [4.439, 9.895, 9.951], [8.492, 7.053, 11.523], [7.072, 9.596, 11.241], [1.708, 10.411, 6.734], [7.702, 8.119, 7.668], [9.097, 1.572, 5.361], [4.397, 3.877, 13.32], [4.038, 6.378, 10.84], [4.488, 10.1, 8.331], [6.295, 1.896, 7.473], [0.654, 8.715, 10.646], [0.634, 9.248, 13.375], [5.653, 8.899, 6.156], [4.717, 10.113, 6.722], [10.487, 3.394, 6.664], [1.614, 5.486, 10.607], [2.728, 5.957, 11.685], [5.84, 4.504, 12.917], [4.656, 5.887, 24.639], [8.928, 5.776, 20.529], [10.446, 5.821, 18.923], [6.095, 9.39, 23.112], [7.778, 4.126, 20.455], [1.125, 7.648, 18.934], [9.173, 7.644, 19.051], [7.666, 0.625, 20.498], [2.471, 7.604, 20.492], [3.655, 0.608, 18.762], [1.121, 2.296, 21.019], [4.798, 6.018, 17.209], [2.215, 5.889, 24.588], [0.845, 2.389, 23.107], [9.907, 9.388, 24.639], [4.98, 0.64, 22.821], [1.117, 5.934, 20.891], [2.442, 0.626, 20.547], [6.337, 9.3, 20.922], [10.229, 7.639, 22.824], [5.054, 9.38, 19.194], [4.981, 7.638, 22.825], [4.652, 9.706, 16.918], [10.231, 4.14, 22.823], [10.335, 9.348, 19.292], [2.215, 2.389, 24.58], [4.259, 4.389, 14.862], [8.761, 4.137, 24.216], [6.098, 2.388, 23.117], [5.145, 2.486, 19.191], [9.907, 5.888, 24.638], [4.992, 5.833, 19.262], [4.012, 7.627, 19.08], [4.98, 4.137, 22.824], [2.256, 0.636, 22.625], [8.868, 2.348, 20.725], [0.846, 5.89, 23.113], [2.215, 9.392, 24.585], [3.508, 4.136, 24.213], [7.466, 2.391, 24.595], [7.508, 4.134, 22.632], [9.042, 3.92, 18.696], [2.503, 4.116, 20.545], [7.779, 7.607, 20.548], [7.508, 0.644, 22.632], [0.991, 4.018, 19.243], [7.507, 7.638, 22.631], [4.656, 9.388, 24.636], [3.509, 0.637, 24.21], [6.635, 7.874, 18.747], [6.095, 5.887, 23.114], [3.896, 4.15, 19.006], [3.51, 7.637, 24.214], [7.465, 9.392, 24.585], [1.103, 9.33, 20.976], [2.258, 4.14, 22.626], [8.882, 9.439, 20.736], [8.76, 7.638, 24.215], [9.909, 2.387, 24.636], [10.229, 0.638, 22.821], [6.354, 2.454, 20.926], [9.501, 3.873, 15.535], [4.656, 2.386, 24.639], [3.623, 5.862, 20.789], [5.009, 2.101, 17.067], [10.347, 2.299, 19.336], [7.466, 5.89, 24.587], [8.955, 0.619, 18.78], [4.635, 7.444, 14.637], [2.258, 7.638, 22.63], [0.845, 9.389, 23.111], [8.761, 0.638, 24.215], [6.222, 0.635, 19.102], [5.288, 5.887, 15.507], [6.442, 4.166, 18.889], [2.396, 2.452, 16.981], [8.729, 0.605, 16.66], [3.588, 0.991, 16.909], [0.844, 3.359, 16.226], [3.635, 9.465, 20.669], [10.333, 2.101, 17.231], [1.968, 0.792, 12.621], [8.214, 4.089, 16.796], [6.377, 5.963, 20.872], [1.176, 2.434, 14.566], [1.019, 0.559, 19.085], [3.193, 4.693, 12.599], [1.062, 0.485, 14.276], [9.808, 0.576, 15.106], [6.885, 4.849, 15.738], [3.65, 2.307, 20.638], [7.724, 2.233, 16.857], [9.475, 9.274, 17.187], [6.808, 7.536, 15.748], [5.596, 9.132, 15.243], [7.254, 10.175, 15.986], [8.097, 7.788, 17.244], [8.854, 5.952, 17.313], [4.836, 10.329, 13.834]]}, "structure_after_r2SCAN": {"cell_angstrom": [10.5, 10.5, 30.0], "elements": "Si O O O O O O O O O Si O Si O O Si Si Si O O O O Si O O O O O Si O O Si O O O Si Si O O O O O O O O Si O Si O O Si Si Si O Si Si Si Si O O Si O O Si O O O Si O O Si O O O Hf Hf Hf O O Hf Hf O O O O Hf O O O Hf O O Hf O O O Hf O O Hf Hf Hf O Hf O O O O Hf O Hf O O O Hf Hf O O O O Hf O Hf O Hf O O O O Hf O O O O O O O Hf O O O O Hf Hf O Ta O O Ta Ta Ta O O O Ta O O O O Ta O O O O O O Sn O Sn O O", "tags": "101111111000101100001001001001001111110001001000101111111000110011000111211211111111222211121212121221211221222221112122212122121222112111211222111111111111111111111111111", "positions_angstrom": [[6.805, 4.397, 11.703], [1.604, 3.578, 8.771], [8.943, 1.778, 9.568], [1.795, 2.78, 11.142], [7.66, 5.68, 12.122], [8.243, 9.844, 10.124], [6.625, 0.304, 12.154], [5.986, 4.622, 10.31], [5.768, 9.054, 10.439], [5.848, 6.997, 9.134], [1.526, 3.075, 7.238], [8.261, 9.441, 5.506], [9.145, 2.598, 10.92], [1.726, 1.472, 7.172], [9.922, 6.885, 12.108], [0.694, 7.885, 12.081], [8.939, 3.014, 6.153], [4.393, 4.19, 7.18], [9.164, 0.213, 7.63], [5.529, 4.785, 6.121], [4.277, 0.463, 11.06], [5.599, 0.946, 6.335], [9.341, 0.075, 6.012], [2.203, -0.374, 15.38], [7.541, 5.536, 7.691], [2.897, 3.779, 6.574], [4.515, 2.026, 13.036], [0.413, 10.182, 5.75], [8.28, 0.438, 8.95], [2.053, 7.057, 12.451], [4.138, 5.215, 8.412], [7.196, 8.347, 6.139], [10.012, 3.909, 10.499], [7.674, 8.286, 12.067], [1.255, 0.451, 10.052], [1.152, 1.336, 11.399], [1.586, 9.42, 9.621], [0.677, 4.572, 16.997], [1.435, 9.415, 7.99], [3.192, 10.084, 6.102], [8.231, 4.339, 5.449], [10.081, 1.617, 11.85], [5.116, 2.912, 7.876], [6.744, 0.899, 8.665], [8.385, 6.85, 9.896], [7.1, 5.345, 6.131], [7.702, 2.66, 7.176], [7.386, 6.855, 8.635], [3.075, 8.93, 10.032], [7.171, 6.848, 5.451], [1.111, 3.93, 10.239], [4.98, 5.756, 9.685], [5.018, 0.556, 12.531], [7.759, 3.093, 11.584], [4.434, 9.79, 9.927], [8.438, 6.944, 11.524], [7.087, 9.539, 11.231], [1.708, 10.411, 6.734], [7.702, 8.119, 7.668], [9.097, 1.572, 5.361], [4.304, 3.608, 13.26], [4.07, 6.336, 10.87], [4.488, 10.1, 8.331], [6.295, 1.896, 7.473], [0.664, 8.46, 10.54], [0.492, 9.013, 13.214], [5.653, 8.899, 6.156], [4.717, 10.113, 6.722], [10.487, 3.394, 6.664], [1.66, 5.382, 10.592], [2.767, 5.836, 11.674], [5.758, 4.262, 12.924], [4.367, 5.207, 24.542], [8.64, 5.124, 20.446], [10.226, 5.202, 18.85], [5.806, 8.71, 23.015], [7.508, 3.468, 20.372], [0.89, 7.014, 18.853], [8.947, 7.004, 18.985], [7.394, -0.033, 20.409], [2.225, 6.953, 20.405], [3.396, -0.075, 18.671], [0.849, 1.629, 20.927], [4.624, 5.499, 17.127], [1.925, 5.209, 24.49], [0.555, 1.709, 23.01], [9.618, 8.708, 24.541], [4.691, -0.04, 22.724], [0.839, 5.252, 20.774], [2.18, -0.038, 20.456], [6.06, 8.626, 20.829], [9.94, 6.959, 22.727], [4.801, 8.726, 19.104], [4.692, 6.958, 22.728], [4.46, 9.111, 16.79], [9.941, 3.46, 22.726], [10.083, 8.707, 19.22], [1.925, 1.709, 24.483], [4.058, 4.009, 14.807], [8.472, 3.457, 24.118], [5.809, 1.708, 23.02], [4.884, 1.838, 19.099], [9.618, 5.208, 24.541], [4.72, 5.164, 19.17], [3.767, 6.974, 19.014], [4.691, 3.457, 22.727], [1.967, -0.044, 22.528], [8.59, 1.681, 20.668], [0.556, 5.209, 23.015], [1.925, 8.712, 24.488], [3.219, 3.456, 24.116], [7.176, 1.711, 24.497], [7.219, 3.454, 22.534], [8.767, 3.246, 18.644], [2.227, 3.442, 20.44], [7.521, 6.948, 20.464], [7.219, -0.036, 22.534], [0.735, 3.322, 19.113], [7.218, 6.958, 22.534], [4.366, 8.708, 24.539], [3.219, -0.043, 24.113], [6.418, 7.267, 18.652], [5.806, 5.207, 23.017], [3.624, 3.496, 18.903], [3.22, 6.957, 24.117], [7.176, 8.712, 24.488], [0.834, 8.664, 20.888], [1.969, 3.46, 22.529], [8.613, 8.788, 20.648], [8.47, 6.958, 24.117], [9.62, 1.707, 24.538], [9.94, -0.042, 22.723], [6.073, 1.793, 20.828], [9.314, 3.307, 15.564], [4.367, 1.706, 24.542], [3.341, 5.191, 20.694], [4.771, 1.488, 16.982], [10.064, 1.628, 19.271], [7.176, 5.21, 24.49], [8.689, -0.022, 18.697], [4.538, 6.99, 14.469], [1.968, 6.958, 22.533], [0.556, 8.709, 23.014], [8.472, -0.042, 24.118], [5.955, -0.019, 19.013], [5.164, 5.445, 15.437], [6.176, 3.508, 18.79], [2.161, 1.826, 17.025], [8.534, 0.021, 16.552], [3.364, 0.366, 16.832], [0.649, 2.828, 16.317], [3.374, 8.808, 20.59], [10.097, 1.474, 17.177], [1.873, 0.61, 12.621], [7.961, 3.467, 16.757], [6.095, 5.3, 20.769], [1.017, 2.082, 14.612], [0.763, -0.102, 18.996], [3.197, 4.509, 12.498], [0.894, 0.145, 14.202], [9.635, 0.095, 15.019], [6.685, 4.301, 15.681], [3.378, 1.644, 20.534], [7.489, 1.612, 16.791], [9.208, 8.658, 17.082], [6.657, 7.029, 15.668], [5.44, 8.67, 15.094], [7.071, 9.683, 15.757], [7.888, 7.149, 17.19], [8.593, 5.312, 17.309], [4.747, 9.981, 13.729]]}, "run_times": ["melt and quench of 2 cells with the learned potential PET-MAD, 64 runs (171 atoms): 2,475 to 5,397 s each on 4 vCPUs (AMD EPYC, Intel Xeon).", "r²SCAN relaxation, 128 runs (171 atoms): 139 to 2,448 s each on 16 vCPUs (AMD EPYC, Intel Xeon).", "HSE06 single point, 4 runs (171 atoms): 484 to 1,053 s each on 16 vCPUs (AMD EPYC, Intel Xeon)."]}